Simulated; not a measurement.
{"formula": "VPd12Ag3", "space_group": "P4/mmm", "property": "Bader charges", "method": {"name": "r²SCAN, with Bader's analysis of the density", "program": "our DFT code", "known_error": "In our tests on over 100 crystals, our DFT code's and VASP's mean charges of an element differed by 0.01 e in the median, and by about 0.3 e at most, in perchlorates, where our DFT code's match a calculation with all the electrons."}, "notes": ["Sites are numbered by element in the order of the structure's list, and are given only where an element's atoms differ by 0.05 e or more.", "A Bader charge is not an oxidation state: in a salt it's usually smaller, and in an alloy it also counts how the atoms share the space.", "Our own script averages the atoms' charges, and gives any maximum of the density on a bond between two like atoms of a non-metal or metalloid to those atoms.", "Electrons between the atoms, as in an electride, count as an atom's unless the density has a maximum there.", "The remaining notes are on the crystal's structure and ground state.", "r²SCAN can give a metal moments that are too large, or that the real one lacks, and can choose the wrong order."], "structure": {"cell": {"a": 3.93, "c": 15.757}, "sites": [["V", "1a", 0, 0, 0], ["Pd", "1c", 0.5, 0.5, 0], ["Pd", "1d", 0.5, 0.5, 0.5], ["Pd", "2h", 0.5, 0.5, 0.246], ["Pd", "4i", 0, 0.5, 0.1178], ["Pd", "4i", 0, 0.5, 0.3737], ["Ag", "1b", 0, 0, 0.5], ["Ag", "2g", 0, 0, 0.2471]], "relaxed_in": "r²SCAN", "starting_structure": "a calculated one from the Alexandria database"}, "values": {"mean_charges_e": {"V": 1.32, "Pd": -0.15, "Ag": 0.15}, "charges_of_unlike_sites_e": {"Pd1": -0.32, "Pd2": -0.06, "Pd3": -0.08, "Pd4": -0.25, "Pd5": -0.06}, "mean_basin_volumes_Å3": {"V": 9.9, "Pd": 15.7, "Ag": 14.9}}, "ground_state": {"method": "r²SCAN", "program": "our DFT code", "energy_above_hull_meV_per_atom": 25, "magnetic_order": "antiferromagnetic"}, "run_times": {"this_property": ["Our DFT code, r²SCAN single point with Bader charges (32 atoms, 324 k-points, spin-polarised): 6.4 min on 16 vCPUs (Intel Xeon)."]}}